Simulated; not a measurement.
{"formula": "Y5Mo2O12", "space_group": "Pmn2_1", "property": "orbital make-up of the electronic states", "method": {"name": "r²SCAN+U (U = 2.7 eV on Mo), with Löwdin's projections of the states", "program": "our DFT code", "known_error": "In our tests on eleven compounds of Cr to Ni, VASP's U, which acts on other orbitals than our DFT code's, gave the d states 1 to 9 points more of the valence edge, in one made the lowest empty state another band's, and moved the d states' centre up by up to 0.4 eV and the anion's p down by up to 0.6 in the five where those were compared, while another choice of orbitals often changes a share by 10 to 60% of itself."}, "notes": ["Our DFT code projects the states on free atoms' orbitals, made orthogonal by Löwdin's method, and our own script averages over energy, so counts and shares are approximate.", "A shell's centre is the mean energy of the middle 80% of its filled states, over all its element's atoms, and its marks are the means around their 10% and 90% points. Its count includes its share of the bonds, so a formally empty shell has one too.", "What a shell has below the lowest energy that is counted, as in the 2s bands of N, O and F, is left out, so its count can be short.", "Energies are from the valence-band top, and states are counted down to −12 eV. A shell may have gaps between its marks, so its centre is a mean and needn't be a level. Weight in a distant band can pull a mark far out, and the centre too.", "The U lowers the filled states of the shell that it acts on and raises the empty ones, so these figures depend on its size.", "The shares of the highest filled and the lowest empty state are means over any states that are degenerate with them. Those within 0.3 eV can differ, since a flatter band nearby can outweigh that state.", "The rest of the states lies in shells that aren't named, such as most elements' outer s, or in no orbital, as between the atoms. Most metals' empty p shells aren't projected on, so their neighbours' counts and shares take in part of that weight.", "The d shell of Y is wide enough to take in part of the neighbours' states, so its weight in the filled states can be too high.", "The remaining notes are on the crystal's structure and ground state.", "The gap in r²SCAN+U may be too narrow, but a U on Mo or W can also open a gap in a crystal that is really a metal.", "r²SCAN+U can choose the wrong magnetic order, or give one to a crystal that really has none.", "With a U, an order of the d orbitals can distort a crystal far more than it really does."], "caution": "The crystal's structure or ground state is in some doubt; see the notes after the results.", "structure": {"cell": {"a": 11.67, "b": 7.472, "c": 5.772}, "sites": [["Y", "2a", 0, 0.1232, 0], ["Y", "4b", 0.1876, 0.3544, 0.4943], ["Y", "4b", 0.1947, 0.8887, 0.5014], ["Mo", "2a", 0, 0.621, 0.7604], ["Mo", "2a", 0, 0.6279, 0.209], ["O", "2a", 0, 0.4242, 0.9853], ["O", "2a", 0, 0.4377, 0.4829], ["O", "2a", 0, 0.8044, 0.4912], ["O", "2a", 0, 0.8278, 0.9914], ["O", "4b", 0.1531, 0.1207, 0.2496], ["O", "4b", 0.1565, 0.1249, 0.7465], ["O", "4b", 0.1591, 0.6253, 0.2508], ["O", "4b", 0.1685, 0.6265, 0.732]], "relaxed_in": "r²SCAN+U (U = 2.7 eV on Mo)", "starting_structure": "a calculated one from the Open Quantum Materials Database"}, "values": {"filled_shells": {"Y 4d": {"electrons_per_atom": 1.1, "centre_eV": -3.64, "lower_mark_eV": -5.6, "upper_mark_eV": -2.2}, "Mo 4d": {"electrons_per_atom": 3.7, "centre_eV": -4.54, "lower_mark_eV": -6.6, "upper_mark_eV": -0.7}, "O 2p": {"electrons_per_atom": 4.9, "centre_eV": -3.42, "lower_mark_eV": -5.7, "upper_mark_eV": -1.9}}, "shares_within_0.3_eV_of_the_valence_band_top_percent": {"Mo 4d": 49, "O 2p": 43, "Y 4d": 4, "the rest": 4}, "shares_within_0.3_eV_of_the_conduction_band_bottom_percent": {"Mo 4d": 65, "O 2p": 27, "Y 4d": 5, "the rest": 4}, "shares_of_the_highest_filled_state_percent": {"Mo 4d": 48, "O 2p": 44, "Y 4d": 4, "the rest": 4}, "shares_of_the_lowest_empty_state_percent": {"Mo 4d": 70, "O 2p": 22, "Y 4d": 5, "the rest": 3}}, "ground_state": {"method": "r²SCAN+U", "program": "our DFT code", "energy_above_hull_meV_per_atom": 0, "magnetic_order": "antiferromagnetic"}, "notes_on_the_results": {"notes": ["The remaining notes are on the crystal's structure and ground state.", "The crystal's relaxation began in space group Pmmn with 38 atoms in the primitive cell, and didn't keep that symmetry.", "The electrons with a U may settle in several states, and this is the lowest that a search found in this cell.", "A U works against bonds between atoms of Mo or W, and favours moments in their place: in our tests with r²SCAN, it removed the pairs of MoO₂'s measured structure, and took the real La₂Mo₂O₇ from 9 to 67 meV per atom above the hull. Here such atoms have moments and lie near enough to bond, so those moments, the structure and any gap may be false."]}, "run_times": {"this_property": ["Our DFT code, r²SCAN+U single point with density of states (38 atoms, 60 k-points, 400-point k-mesh for the density of states, spin-polarised): 9.6 min on 16 vCPUs (AMD EPYC)."]}}